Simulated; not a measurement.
{"formula": "La8Ir3AsTe4", "space_group": "R-3m", "property": "magnetic ground state among collinear orders", "method": {"name": "r²SCAN+rVV10", "program": "dft", "known_error": "On metals with no moment on V to Ni or in an f shell in our tests, it told rightly whether a magnet has a net moment or is an antiferromagnet in 4 of 7, gave moments to 7 of 18 that have no magnetic order, and made weak magnets' moments several times too large. Its competing phases and elements may have used any of our builds. Put on one zero, their energies agreed within 0.13 meV per atom in nine of ten, but about one magnetic run in fifty ended in another state."}, "notes": ["The values with spin–orbit coupling rest on a further run, with no atom moved and the spins started along c. All the others leave it out.", "The polarisation is averaged over about 0.1 eV."], "structure": {"cell": {"a": 8.651, "c": 22.64}, "sites": [["La", "6c", 0, 0, 0.2377], ["La", "18h", 0.1611, 0.8389, 0.0965], ["Ir", "9d", 0.5, 0, 0.5], ["As", "3b", 0, 0, 0.5], ["Te", "3a", 0, 0, 0], ["Te", "9e", 0.5, 0, 0]], "relaxed_in": "r²SCAN+rVV10", "starting_structure": "a calculated one from the Alexandria database"}, "values": {"magnetic_order": "ferromagnetic", "kind_of_order_is_decided_in_this_method": false, "net_moment_μB_per_formula_unit": 0.66, "magnetisation_T": 0.016, "spin_polarisation_at_fermi_level_percent": 0, "with_spin_orbit": {"net_spin_moment_μB_per_formula_unit": 0.73}, "without_it_on_the_same_k_points": {"net_spin_moment_μB_per_formula_unit": 0.92}}, "ground_state": {"method": "r²SCAN+rVV10", "program": "dft", "energy_above_hull_meV_per_atom": 33}, "notes_on_the_results": {"notes": ["The magnetic order is undecided, since a rougher run with opposed spins, which are slight within the atomic spheres, ended near or below parallel spins and wasn't followed up. The values are for the lowest of the other states. The pairs that Te bridges at over 140° are La–Te–La at 6.51 to 6.70 Å (180°). The moment lies between the atoms. DFT often gives a metal weak moments that the real one lacks, so this one's may not be real.", "No state is clearly lower than this one, of those found from seven collinear starts. One rougher run, whose opposed spins are slight within the atomic spheres, ended 0.9 meV per La below parallel spins, and isn't counted among the other states.", "Its states at the Fermi level have no value with spin–orbit coupling, since the ground state and the further runs with it and without it don't all have the same net moment, which may or may not be the coupling's doing."]}}